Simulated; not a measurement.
{"formula": "Li2PbBeO4", "space_group": "I-4", "property": "refractive index and optical absorption", "method": {"name": "r²SCAN by independent particles, moved to HSE06's gap, without excitons, local fields, phonons or spin–orbit coupling", "program": "dft", "known_error": "In our tests on 54 crystals with direct gaps over 1.2 eV, it missed the refractive index measured below the gap by 3% on average, while Abbe numbers were about a quarter too high, and absorption near the edge was often only half the measured."}, "notes": ["The onsets share the error of HSE06's gap. In our tests on 150 semiconductors to which it gave 1 to 4 eV, HSE06 missed the measured gap by 0.3 eV on average, and was up to about 1 eV too narrow in ionic ones.", "The remaining notes are on the crystal's structure and ground state.", "The gap in r²SCAN is typically 20 to 30% too narrow, by our tests."], "values": {"refractive_index_at_long_wavelengths": 2.0, "electronic_permittivity": 4.02, "refractive_index_at_589_nm": 2.1, "refractive_index_at_589_nm_by_polarisation": {"across c": 2.09, "along c": 2.13}, "birefringence_at_long_wavelengths": 0.033, "birefringence_at_589_nm": 0.038, "abbe_number": 12, "onset_of_direct_absorption_at_1_per_μm_eV": 3.11, "onset_above_band_gap_eV": 0.01, "onset_of_direct_absorption_at_10_per_μm_eV": 3.44, "direct_absorption_at_589_nm_per_μm": 0, "efficiency_of_an_ideal_solar_cell_0.5_μm_thick_by_direct_absorption_percent": 3.3}, "structure": {"cell": {"a": 4.514, "c": 8.403}, "sites": [["Li", "2a", 0, 0, 0], ["Li", "2c", 0, 0.5, 0.25], ["Pb", "2b", 0, 0, 0.5], ["Be", "2d", 0, 0.5, 0.75], ["O", "8g", 0.205, 0.2691, 0.8573]], "relaxed_in": "r²SCAN", "starting_structure": "a calculated one from the Alexandria database"}, "ground_state": {"method": "r²SCAN", "program": "dft", "energy_above_hull_meV_per_atom": 58, "magnetic_order": "none"}, "notes_on_the_results": {"notes": ["Every transition is moved up by 1.04 eV, which makes the least direct gap 3.10 eV, as in HSE06. That is also its band gap.", "The transition across r²SCAN's least direct gap, at Γ, is allowed: its Kane energy 2|p|²/m is 2.61 eV, as a mean over polarisations (3.9 across c and 0.00 along c). That is summed over the 2 transitions within about 0.03 eV of the lowest. Another strong transition lies only 0.08 eV higher, and isn't counted.", "The polarisations' onsets lie close together: their spread, from where one reaches 1 per μm to where all do, is 0.07 eV.", "Up to 10 eV, the mean ε₂, smoothed by 0.1 eV, has peaks of 6.9 at 4.7 eV and 0.94 at 7.2 eV.", "Sunlight (AM1.5G) offers 1.3 mA/cm² above the band gap of 3.10 eV, of which a film 500 nm thick on a mirror, with no reflection at its front, absorbs 1.3. With only the radiative loss of a perfect absorber with that gap, a film's efficiency would be 3.3%."]}, "run_times": {"this_property": ["HSE06 single point with band energies (8 atoms, 5×5×5 k-mesh, bands at 4 k-points): 11 s on 16 vCPUs (Intel Xeon).", "r²SCAN single point with independent-particle optics (8 atoms, 6×6×6 k-mesh, 44 bands, k·p interpolation between the k-points): 31 s on 4 vCPUs (Intel Xeon).", "r²SCAN single point with independent-particle optics (8 atoms, 6×6×6 k-mesh, 1 k-point for the optics, 12 empty bands): 11 s on 4 vCPUs (Intel Xeon).", "Together these used 5.7 vCPU-minutes."]}}